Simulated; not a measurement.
{"formula": "NaGaMo2O8", "space_group": "C2/c", "property": "electric field gradients and quadrupole couplings", "method": {"name": "r²SCAN", "program": "dft", "known_error": "In our tests on 74 crystals, 83 quadrupole couplings of various elements lay typically 10% from the measured ones, and within 25% four times in five, though small ones can be far off."}, "notes": ["The gradients are for atoms at rest. Vzz is the tensor's principal value of largest size. A coupling is the size of eQVzz/h, for the isotope's tabulated quadrupole moment Q (Stone, IAEA, INDC(NDS)-0833, 2021). A site's number counts its element's sites in the structure's order.", "The remaining notes are on the crystal's structure and ground state.", "In a wide-gap oxide of Ti, V, Nb, Ta, Mo or W, the gap in r²SCAN is typically 0 to 15% below the measured edge of absorption, by our tests."], "structure": {"cell": {"a": 9.796, "b": 5.224, "c": 13.549, "beta": 90.92}, "sites": [["Na", "4e", 0, 0.0775, 0.25], ["Ga", "4a", 0, 0, 0], ["Mo", "8f", 0.1776, 0.462, 0.6174], ["O", "8f", 0.0765, 0.1739, 0.6163], ["O", "8f", 0.1031, 0.3145, 0.036], ["O", "8f", 0.15, 0.1057, 0.4172], ["O", "8f", 0.1731, 0.4038, 0.2332]], "relaxed_in": "r²SCAN", "starting_structure": "a guess, made by putting other elements into another crystal's structure, and relaxing or resizing it with learned potentials"}, "values": {"sites": {"Na": {"Vzz_1e21_V_per_m2": 0.57, "asymmetry": 0.67, "isotope": "23Na", "quadrupole_coupling_size_MHz": 1.42, "highest_NQR_line_MHz": 0.762}, "Ga": {"Vzz_1e21_V_per_m2": 2.75, "asymmetry": 0.23, "Vzz_axis": "towards a neighbouring O", "isotope": "69Ga", "quadrupole_coupling_size_MHz": 11.4, "highest_NQR_line_MHz": 5.74}, "Mo": {"Vzz_1e21_V_per_m2": 4.98, "asymmetry": 0.41, "isotope": "95Mo", "quadrupole_coupling_size_MHz": 2.65, "highest_NQR_line_MHz": 0.77}, "O1": {"Vzz_1e21_V_per_m2": 4.95, "asymmetry": 0.36, "isotope": "17O", "quadrupole_coupling_size_MHz": 3.06, "highest_NQR_line_MHz": 0.898}, "O2": {"Vzz_1e21_V_per_m2": 4.46, "asymmetry": 0.51, "isotope": "17O", "quadrupole_coupling_size_MHz": 2.76, "highest_NQR_line_MHz": 0.792}, "O3": {"Vzz_1e21_V_per_m2": 5.47, "asymmetry": 0.17, "isotope": "17O", "quadrupole_coupling_size_MHz": 3.39, "highest_NQR_line_MHz": 1.01}, "O4": {"Vzz_1e21_V_per_m2": 0.94, "asymmetry": 0.52, "isotope": "17O", "quadrupole_coupling_size_MHz": 0.584, "highest_NQR_line_MHz": 0.167}}}, "ground_state": {"method": "r²SCAN", "program": "dft", "energy_above_hull_meV_per_atom": 1, "magnetic_order": "none"}, "notes_on_the_results": {"notes": ["By Löwdin's projections, Ga's p orbital along the axis of Vzz holds 0.43 electrons, and the two across it 0.44 each on average. These counts move charge from anions to cations, so they compare only between sites with like neighbours, and to about 0.03 electron. In our tests an imbalance of under 0.2 electron followed the gradient poorly."]}, "run_times": {"this_property": ["r²SCAN single point with electric field gradients (24 atoms, 120 k-points): 16 s on 16 vCPUs (Intel Xeon).", "r²SCAN single point (24 atoms, 120 k-points): 19 s on 16 vCPUs (Intel Xeon).", "Together these used 9.3 vCPU-minutes."]}}